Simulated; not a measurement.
{"formula": "CaTiIrO6", "space_group": "P-31c", "property": "infrared spectrum", "method": {"name": "r²SCAN, from the harmonic vibrations at Γ and the Born charges, with those charges from Berry phases, and with the electronic permittivity in HSE06", "program": "dft", "known_error": "In our tests of r²SCAN on 200 measured infrared and Raman lines of 41 crystals, half of the frequencies were within 1.6% and nine in ten within 7%, soft ones worst, but no intensity was compared with a measurement; none of those tests was on a magnet."}, "notes": ["In our tests HSE06's electronic permittivity was 5% below the measured one in MnO, and 7 to 25% below PBEsol+U's in four oxides.", "By symmetry, the optical modes are 3A1g + 8Eg, seen in Raman spectra alone; 5A2u + 9Eu, seen in infrared spectra alone; and 4A1u + 5A2g, seen in neither.", "Only a few kinds of bond are examined in naming a mode's motion, so it may also stretch others.", "The magnetic order has less symmetry than the atoms, and the modes are averaged over its domains, so any splitting that it causes is left out.", "The lines are at their harmonic, transverse frequencies, and a negative one is imaginary. Stability away from Γ wasn't calculated. Intensities are areas, averaged over directions and for a mole of the formula as it's written. A relative one has the largest as 100, and is null where symmetry forbids the line. Brackets give the direction of the field that is absorbed. Only the main shares of the kinetic energy are given.", "The values leave out spin–orbit coupling.", "The remaining notes are on the crystal's structure and ground state.", "With spin–orbit coupling a gap in r²SCAN is usually too narrow, so it needn't be nearer the real one than the gap without.", "The magnetic orders were compared without spin–orbit coupling, which is strong on Ir, and can change which is lowest.", "r²SCAN can choose the wrong magnetic order, or give one to a crystal that really has none."], "caution": "Some of these results are doubtful; see the notes after them.", "structure": {"cell": {"a": 5.121, "c": 10.014}, "sites": [["Ca", "2b", 0, 0, 0], ["Ti", "2c", "1/3", "2/3", 0.25], ["Ir", "2d", "2/3", "1/3", 0.25], ["O", "12i", 0.0049, 0.3695, 0.6443]], "relaxed_in": "r²SCAN", "starting_structure": "a calculated one from the Alexandria database"}, "values": {"infrared_active_lines": 14, "strongest_line_cm-1": null, "as_calculated_for_the_unstable_structure": {"strongest_line_cm-1": 241, "its_intensity_km_per_mol": 5830, "total_intensity_km_per_mol": 13908, "highest_polar_longitudinal_frequency_cm-1": 735, "lines": [{"frequency_cm-1": -56, "symmetry": "A2g", "relative_intensity": null, "raman_active": false, "kinetic_energy": "Ti 53%, Ir 46%"}, {"frequency_cm-1": -48, "symmetry": "A2u (∥ c)", "relative_intensity": 0, "raman_active": false, "kinetic_energy": "Ti 71%, Ir 27%"}, {"frequency_cm-1": 70, "symmetry": "Eg", "relative_intensity": null, "raman_active": true, "kinetic_energy": "Ir 59%, O 26%"}, {"frequency_cm-1": 103, "symmetry": "A2g", "relative_intensity": null, "raman_active": false, "kinetic_energy": "Ir 36%, Ti 35%, O 29%"}, {"frequency_cm-1": 170, "symmetry": "Eu (⊥ c)", "relative_intensity": 1, "raman_active": false, "kinetic_energy": "Ca 91%"}, {"frequency_cm-1": 183, "symmetry": "A2u (∥ c)", "relative_intensity": 4, "raman_active": false, "kinetic_energy": "O 51%, Ca 48%"}, {"frequency_cm-1": 185, "symmetry": "Eu (⊥ c)", "relative_intensity": 27, "raman_active": false, "kinetic_energy": "O 51%, Ca 34%"}, {"frequency_cm-1": 198, "symmetry": "Eu (⊥ c)", "relative_intensity": 1, "raman_active": false, "kinetic_energy": "Ca 57%, O 27%"}, {"frequency_cm-1": 212, "symmetry": "Eg", "relative_intensity": null, "raman_active": true, "kinetic_energy": "O 67%, Ti 32%"}, {"frequency_cm-1": 241, "symmetry": "Eu (⊥ c)", "relative_intensity": 100, "raman_active": false, "kinetic_energy": "O 65%, Ti 33%"}, {"frequency_cm-1": 247, "symmetry": "Eg", "relative_intensity": null, "raman_active": true, "kinetic_energy": "O 71%, Ti 28%"}, {"frequency_cm-1": 266, "symmetry": "A2g", "relative_intensity": null, "raman_active": false, "kinetic_energy": "O 91%"}, {"frequency_cm-1": 269, "symmetry": "A1u", "relative_intensity": null, "raman_active": false, "kinetic_energy": "Ca 97%"}, {"frequency_cm-1": 277, "symmetry": "A2u (∥ c)", "relative_intensity": 2, "raman_active": false, "kinetic_energy": "O 47%, Ca 40%"}, {"frequency_cm-1": 301, "symmetry": "A1u", "relative_intensity": null, "raman_active": false, "kinetic_energy": "O 99%"}, {"frequency_cm-1": 311, "symmetry": "Eu (⊥ c)", "relative_intensity": 0, "raman_active": false, "kinetic_energy": "O 44%, Ir 26%, Ti 25%"}, {"frequency_cm-1": 313, "symmetry": "Eg", "relative_intensity": null, "raman_active": true, "kinetic_energy": "O 51%, Ir 28%, Ti 20%"}, {"frequency_cm-1": 321, "symmetry": "A1g", "relative_intensity": null, "raman_active": true, "kinetic_energy": "O 100%"}, {"frequency_cm-1": 399, "symmetry": "Eu (⊥ c)", "relative_intensity": 74, "raman_active": false, "kinetic_energy": "O 93%"}, {"frequency_cm-1": 408, "symmetry": "Eg", "relative_intensity": null, "raman_active": true, "kinetic_energy": "O 96%"}, {"frequency_cm-1": 429, "symmetry": "A2g", "relative_intensity": null, "raman_active": false, "kinetic_energy": "O 97%", "motion": "stretches Ti–O"}, {"frequency_cm-1": 430, "symmetry": "A2u (∥ c)", "relative_intensity": 2, "raman_active": false, "kinetic_energy": "O 94%", "motion": "stretches Ti–O"}, {"frequency_cm-1": 473, "symmetry": "Eu (⊥ c)", "relative_intensity": 2, "raman_active": false, "kinetic_energy": "O 99%", "motion": "stretches Ti–O"}, {"frequency_cm-1": 473, "symmetry": "Eg", "relative_intensity": null, "raman_active": true, "kinetic_energy": "O 100%", "motion": "stretches Ti–O"}, {"frequency_cm-1": 577, "symmetry": "Eu (⊥ c)", "relative_intensity": 7, "raman_active": false, "kinetic_energy": "O 97%", "motion": "stretches Ir–O"}, {"frequency_cm-1": 582, "symmetry": "Eg", "relative_intensity": null, "raman_active": true, "kinetic_energy": "O 97%", "motion": "stretches Ir–O"}, {"frequency_cm-1": 608, "symmetry": "A2u (∥ c)", "relative_intensity": 15, "raman_active": false, "kinetic_energy": "O 81%", "motion": "stretches Ir–O"}, {"frequency_cm-1": 627, "symmetry": "Eu (⊥ c)", "relative_intensity": 5, "raman_active": false, "kinetic_energy": "O 91%", "motion": "stretches Ir–O"}, {"frequency_cm-1": 636, "symmetry": "Eg", "relative_intensity": null, "raman_active": true, "kinetic_energy": "O 91%", "motion": "stretches Ir–O"}, {"frequency_cm-1": 645, "symmetry": "A1g", "relative_intensity": null, "raman_active": true, "kinetic_energy": "O 100%", "motion": "stretches Ti–O"}, {"frequency_cm-1": 648, "symmetry": "A1u", "relative_intensity": null, "raman_active": false, "kinetic_energy": "O 98%", "motion": "stretches Ti–O"}, {"frequency_cm-1": 696, "symmetry": "A2g", "relative_intensity": null, "raman_active": false, "kinetic_energy": "O 82%", "motion": "stretches Ir–O"}, {"frequency_cm-1": 708, "symmetry": "A1u", "relative_intensity": null, "raman_active": false, "kinetic_energy": "O 99%", "motion": "stretches Ir–O"}, {"frequency_cm-1": 712, "symmetry": "A1g", "relative_intensity": null, "raman_active": true, "kinetic_energy": "O 100%", "motion": "stretches Ir–O"}]}}, "ground_state": {"method": "r²SCAN", "program": "dft", "energy_above_hull_meV_per_atom": 39, "magnetic_order": "antiferromagnetic", "kind_of_order_is_decided_in_this_method": false}, "notes_on_the_results": {"notes": ["No line or strength counts as a value, since the structure is unstable.", "The Born charges, as means over directions and each element's atoms, are 2.88 for Ca, 5.90 for Ti, 6.48 for Ir and −2.54 for O. A line's dipole needn't follow from the mean Born charges, since their principal values run from 1.37 to 8.16 for Ti, from 3.58 to 7.92 for Ir and from −4.67 to −0.93 for O.", "An imaginary frequency means that in r²SCAN the crystal would distort along that vibration. Moving the atoms along the vibration at 56i cm⁻¹ would lower the space group to P-3.", "The remaining notes are on the crystal's structure and ground state.", "The magnetic order is undecided, since the states that were compared may fill their orbitals differently.", "The ground state's band edges weren't searched for again with spin–orbit coupling, so its gap with that may be too wide.", "Without a U, the gap in r²SCAN of a compound with moments on an open d shell can be several times too narrow."]}, "run_times": {"this_property": ["r²SCAN finite-difference Γ-point phonons with their ground state (36 atoms, 54 k-points, spin-polarised): 19 min on 16 vCPUs (Intel Xeon).", "r²SCAN single point with Berry-phase polarisation, 28 runs (36 atoms, 160 k-points, spin-polarised): 38 s to 3.5 min each on 16 vCPUs, summing to 64 min.", "HSE06 single point (36 atoms, 20 k-points, spin-polarised): 1.7 min on 16 vCPUs (Intel Xeon).", "HSE06 DFPT permittivity and Born charges with their ground state (36 atoms, 20 k-points, further k-points of its own for the field's response, spin-polarised): 17 min on 32 vCPUs (Intel Xeon).", "Together these used 32 vCPU-hours."]}}